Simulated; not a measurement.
{"formula": "Fr2Li2CoO4", "space_group": "P-1", "property": "effective masses", "method": {"name": "r²SCAN+U without spin–orbit coupling or phonons, as the bare bands' conductivity masses, averaged over each edge's carriers at 300 K", "program": "The DFT code and BoltzTraP2 26.3.1"}, "notes": ["A carrier's mass is the harmonic mean over directions.", "The distance to the next band is the least at one k-point, among the states within 0.1 eV of the edge.", "Spin–orbit coupling on its heavy atoms can change the masses markedly.", "The moments are held in their order, which a real crystal may have lost at 300 K. Another order, even of nearly the same energy, can halve or double a heavy mass.", "Values are capped at 50 mₑ. A heavier mass is only rough, and the interpolation's noise can make it far too light.", "These masses can depend strongly on the U, and with the same U two codes differed by a quarter in one of our tests. Real carriers in such a crystal may hop as small polarons, which are left out.", "Coordinates of k are in the reciprocal axes of the conventional cell.", "The remaining notes are on the crystal's structure and ground state.", "Nearly all the compounds of Fr from which the hull is built are copies of like elements' compounds, so a missing competing phase is likelier than usual.", "In our tests on oxides, the gap in r²SCAN with a U missed measured ones by 0.5 eV on average, and was about as often too wide as too narrow.", "r²SCAN+U can choose the wrong magnetic order, or give one to a crystal that really has none."], "caution": "Some of these results are doubtful; see the notes after them.", "structure": {"cell": {"a": 5.758, "b": 5.909, "c": 9.603, "alpha": 84.1, "beta": 75.55, "gamma": 87.29}, "sites": [["Fr", "2i", 0.0089, 0.15, 0.2933], ["Fr", "2i", 0.279, 0.7278, 0.0203], ["Li", "2i", 0.1989, 0.5869, 0.4228], ["Li", "2i", 0.423, 0.1865, 0.4467], ["Co", "2i", 0.3661, 0.3182, 0.7014], ["O", "2i", 0.1414, 0.3568, 0.5945], ["O", "2i", 0.2457, 0.2007, 0.8803], ["O", "2i", 0.3989, 0.861, 0.4058], ["O", "2i", 0.4749, 0.4285, 0.2937]], "relaxed_in": "r²SCAN+U (U = 2.3 eV on Co)", "starting_structure": "a guess, made by putting other elements into another crystal's structure, with its cell estimated from like compounds, by learned potentials and a fit to DFT's volumes"}, "values": {"electron_mass_mₑ": 37, "electron_masses_by_direction_mₑ": {"at 6° from b": 15, "at 10° from the normal to the bc plane": "over 50", "at 11° from c": "over 50"}, "electron_density_of_states_mass_mₑ": 18, "effective_density_of_conduction_states_at_300_K_per_cm3": 2e+21, "conduction_bottom_at": "near k = (0.17, −0.06, 0.43)", "distance_to_the_next_conduction_band_of_its_spin_eV": 0.04, "hole_mass_mₑ": 12, "hole_masses_by_direction_mₑ": {"at 8° from b": 5.0, "at 19° from a": 37, "at 16° from the normal to the ab plane": "over 50"}, "hole_density_of_states_mass_mₑ": 12, "effective_density_of_valence_states_at_300_K_per_cm3": 9.8e+20, "valence_top_at": "Γ", "distance_to_the_next_valence_band_of_its_spin_eV": 0.04}, "ground_state": {"method": "r²SCAN+U", "program": "dft", "energy_above_hull_meV_per_atom": 10, "magnetic_order": "antiferromagnetic", "kind_of_order_is_decided_in_this_method": false}, "notes_on_the_results": {"notes": ["The conduction band comes within 0.02 eV of its bottom at Γ too.", "Electrons, whose edge lies at a point near k = (0.17, −0.06, 0.43): 15.2 mₑ at 6° from b, 100 at 10° from the normal to the bc plane and 210 at 11° from c, with a harmonic mean of 37.2. Their band comes within 0.02 eV of that edge at Γ, where the gap counts as direct. Their density-of-states mass, with all bands and valleys, is 18.3 mₑ. At the edge's own wavevector, the next band of its spin lies 0.10 eV higher. Among the states within 0.1 eV of the edge, that vertical distance falls to about 0.04 eV.", "Holes, whose edge lies at Γ: 5.02 mₑ at 8° from b, 36.7 at 19° from a and 65 at 16° from the normal to the ab plane, with a harmonic mean of 12.4. Their density-of-states mass, with all bands and valleys, is 11.5 mₑ. At the edge's own wavevector, the next band of its spin lies 0.11 eV lower. Among the states within 0.1 eV of the edge, that vertical distance falls to about 0.04 eV."], "on_the_method": {"known_error": "We have no test on magnets or on bands as narrow as its electrons' and holes', whose masses depend strongly on the functional and the U, and whose real carriers often hop as small polarons."}}, "run_times": {"this_property": ["r²SCAN+U single point with band energies, 5 runs (18 atoms, 140 k-points, spin-polarised): from 2.6 min to 7.0 min (both of those: bands at 320 k-points) on 16 vCPUs, summing to 21 min.", "BoltzTraP2, band interpolation and Boltzmann transport (18 atoms, 14 bands, 311 irreducible k-points): 7 s on 4 vCPUs (AMD EPYC).", "Together these used 5.6 vCPU-hours."]}}